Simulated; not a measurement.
{"formula": "Pb3Cd3(BO3)4", "space_group": "P6_3/m", "property": "effective masses", "method": {"name": "r²SCAN without spin–orbit coupling or phonons, as the bare bands' conductivity masses, averaged over each edge's carriers at 300 K", "program": "The DFT code and BoltzTraP2 26.3.1", "known_error": "In our tests against HSE06 with spin–orbit coupling, r²SCAN's mean masses were 8% off for the electrons of 12 semiconductors and 13% off for the holes of nine, which were mostly too light."}, "notes": ["A carrier's mass is the harmonic mean over directions.", "The distance to the next band is the least at one k-point, among the states within 0.1 eV of the edge.", "Spin–orbit coupling on its heavy atoms can change the masses markedly.", "Coordinates of k are in the reciprocal axes of the conventional cell.", "The remaining notes are on the crystal's structure and ground state.", "The gap in r²SCAN is typically 20 to 30% too narrow, by our tests."], "values": {"electron_mass_mₑ": 1.3, "electron_masses_by_direction_mₑ": {"in the ab plane": 1.6, "along c": 0.88}, "electron_density_of_states_mass_mₑ": 1.3, "effective_density_of_conduction_states_at_300_K_per_cm3": 3.6e+19, "conduction_bottom_at": "Γ", "distance_to_the_next_conduction_band_eV": 0.56, "hole_mass_mₑ": 2.5, "hole_masses_by_direction_mₑ": {"in the ab plane": 10, "along c": 0.99}, "hole_density_of_states_mass_mₑ": 9.0, "effective_density_of_valence_states_at_300_K_per_cm3": 6.8e+20, "valence_top_at": "near k = (0.5, 0, 0.44)", "distance_to_the_next_valence_band_eV": 0.0}, "structure": {"cell": {"a": 10.027, "c": 7.009}, "sites": [["Pb", "6h", 0.134, 0.2864, 0.25], ["Cd", "6g", 0.5, 0, 0], ["B", "2c", "1/3", "2/3", 0.25], ["B", "6h", 0.3932, 0.1911, 0.25], ["O", "6h", 0.1876, 0.5374, 0.25], ["O", "6h", 0.4519, 0.3462, 0.25], ["O", "12i", 0.1059, 0.7524, 0.5822]], "relaxed_in": "r²SCAN", "starting_structure": "a calculated one from the Materials Project"}, "ground_state": {"method": "r²SCAN", "program": "dft", "energy_above_hull_meV_per_atom": 0, "magnetic_order": "none"}, "run_times": {"this_property": ["r²SCAN single point with band energies, 7 runs (44 atoms, 36 k-points): from 10 s (bands at 1 k-point) to 97 s (bands at 320 k-points) on 16 vCPUs (AMD EPYC), summing to 6.1 min.", "BoltzTraP2, band interpolation and Boltzmann transport (44 atoms, 7 bands, 455 irreducible k-points): 8 s on 4 vCPUs (AMD EPYC).", "Together these used 98 vCPU-minutes."]}}